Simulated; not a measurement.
{"formula": "LaCe2Rh2Pd2Si4", "space_group": "Immm", "property": "Bader charges", "method": {"name": "r²SCAN, with Bader's analysis of the density", "program": "our DFT code", "known_error": "In our tests on over 100 crystals, our DFT code's and VASP's mean charges of an element differed by 0.01 e in the median, and by about 0.3 e at most, in perchlorates, where our DFT code's match a calculation with all the electrons."}, "notes": ["Sites are numbered by element in the order of the structure's list, and are given only where an element's atoms differ by 0.05 e or more.", "A Bader charge is not an oxidation state: in a salt it's usually smaller, and in an alloy it also counts how the atoms share the space.", "Our own script averages the atoms' charges, and gives any maximum of the density on a bond between two like atoms of a non-metal or metalloid to those atoms.", "Electrons between the atoms, as in an electride, count as an atom's unless the density has a maximum there.", "The remaining notes are on the crystal's structure and ground state.", "r²SCAN leaves the 4f electron of trivalent Ce at the Fermi level, which can make an insulator a metal. A partly filled 4f shell has several states in r²SCAN, and a calculation can end in one that is up to 0.1 eV per atom above the lowest.", "r²SCAN can give a metal moments that are too large, or that the real one lacks, and can choose the wrong order."], "caution": "The crystal's structure or ground state is in some doubt; see the notes after the results.", "structure": {"cell": {"a": 4.119, "b": 4.223, "c": 24.693}, "sites": [["La", "2a", 0, 0, 0], ["Ce", "4j", 0.5, 0, 0.3531], ["Rh", "4i", 0, 0, 0.2496], ["Pd", "4j", 0.5, 0, 0.101], ["Si", "4i", 0, 0, 0.4509], ["Si", "4j", 0.5, 0, 0.2002]], "relaxed_in": "r²SCAN", "starting_structure": "a calculated one from the Open Quantum Materials Database"}, "values": {"mean_charges_e": {"La": 1.54, "Ce": 1.59, "Rh": -0.99, "Pd": -1.11, "Si": -0.13}, "charges_of_unlike_sites_e": {"Si1": -0.63, "Si2": 0.37}, "mean_basin_volumes_Å3": {"La": 21.2, "Ce": 20.1, "Rh": 19.3, "Pd": 22.8, "Si": 17.3}}, "ground_state": {"method": "r²SCAN", "program": "our DFT code", "energy_above_hull_meV_per_atom": 2, "magnetic_order": "antiferromagnetic", "kind_of_order_is_decided_in_this_method": false}, "notes_on_the_results": {"notes": ["The remaining notes are on the crystal's structure and ground state.", "The magnetic order is undecided, since the lowest states are too close to rank with confidence."]}, "run_times": {"this_property": ["Our DFT code, r²SCAN single point with Bader charges (22 atoms, 196 k-points, spin-polarised): 5.2 min on 16 vCPUs (Intel Xeon)."]}}